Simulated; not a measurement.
{"formula": "KBS4O14", "space_group": "Cc", "property": "band gap under pressure", "method": {"name": "r²SCAN, from cells of slightly less and more volume with the shape and atoms relaxed, at 0 K", "program": "dft", "known_error": "In our tests of r²SCAN on nine mostly stiff crystals without moments, the gap's dE/d ln V was on average 1.0 eV from the measured one and its dE/dP 7 meV per GPa, though a soft crystal's error per GPa can be many times that."}, "notes": ["The remaining notes are on the crystal's structure and ground state.", "The gap in r²SCAN is typically 20 to 30% too narrow, by our tests."], "caution": "Some of these results are doubtful; see the notes after them.", "structure": {"cell": {"a": 11.512, "b": 14.755, "c": 13.786, "beta": 94.48}, "sites": [["K", "4a", 0.0008, 0.0144, 0.0005], ["K", "4a", 0.0871, 0.4684, 0.577], ["B", "4a", 0.2594, 0.237, 0.8075], ["B", "4a", 0.3086, 0.2175, 0.295], ["S", "4a", 0.1491, 0.0799, 0.7625], ["S", "4a", 0.1815, 0.2168, 0.4501], ["S", "4a", 0.227, 0.4086, 0.8488], ["S", "4a", 0.2828, 0.1575, 0.1159], ["S", "4a", 0.3185, 0.3443, 0.1559], ["S", "4a", 0.3717, 0.3566, 0.7017], ["S", "4a", 0.3901, 0.0894, 0.8233], ["S", "4a", 0.4309, 0.2027, 0.4608], ["O", "4a", 0.053, 0.0411, 0.8059], ["O", "4a", 0.122, 0.133, 0.435], ["O", "4a", 0.133, 0.2876, 0.5032], ["O", "4a", 0.134, 0.4266, 0.7777], ["O", "4a", 0.1558, 0.1811, 0.7893], ["O", "4a", 0.1643, 0.0659, 0.6625], ["O", "4a", 0.1971, 0.1097, 0.0572], ["O", "4a", 0.2201, 0.2561, 0.3545], ["O", "4a", 0.2273, 0.4048, 0.1755], ["O", "4a", 0.2317, 0.3078, 0.8772], ["O", "4a", 0.2444, 0.4619, 0.9345], ["O", "4a", 0.2536, 0.2634, 0.0913], ["O", "4a", 0.2546, 0.1537, 0.2231], ["O", "4a", 0.2627, 0.0401, 0.8274], ["O", "4a", 0.2868, 0.2779, 0.7138], ["O", "4a", 0.3072, 0.1901, 0.5088], ["O", "4a", 0.3296, 0.4081, 0.6188], ["O", "4a", 0.3504, 0.4177, 0.799], ["O", "4a", 0.3582, 0.1863, 0.8542], ["O", "4a", 0.3657, 0.2927, 0.2471], ["O", "4a", 0.398, 0.1693, 0.3561], ["O", "4a", 0.4034, 0.1423, 0.1068], ["O", "4a", 0.4146, 0.3747, 0.1063], ["O", "4a", 0.4223, 0.0868, 0.7261], ["O", "4a", 0.4586, 0.2967, 0.4623], ["O", "4a", 0.4594, 0.0486, 0.9006], ["O", "4a", 0.4901, 0.3304, 0.7138], ["O", "4a", 0.5067, 0.1388, 0.5089]], "relaxed_in": "r²SCAN", "starting_structure": "a calculated one from the Materials Project"}, "values": {"gap_slope_with_pressure_meV_per_GPa": 53.9, "gap_slope_with_log_volume_eV": -0.66, "least_direct_gap_slope_with_log_volume_eV": -0.73, "hydrostatic_bulk_modulus_GPa": 12.3}, "ground_state": {"method": "r²SCAN", "program": "dft", "energy_above_hull_meV_per_atom": 0, "band_gap_eV": 6.59, "magnetic_order": "none"}, "notes_on_the_results": {"notes": ["With 2% less and more volume (steps of 0.02 in ln V), and the shape and atoms relaxed, the pressure changes by +0.27 and −0.22 GPa, which is a bulk modulus of 12.3 GPa. Each 1% of volume changes a by 0.49%, b by 0.18% and c by 0.33%, and the angles too.", "The r²SCAN gap changes by +14 meV when squeezed and by −13 meV when stretched, so dE/d ln V is −0.66 eV and dE/dP is 53.9 meV per GPa.", "The least direct gap changes by +15 meV when squeezed and by −14 meV when stretched, so its dE/d ln V is −0.73 eV and its dE/dP is 59.2 meV per GPa.", "A slope of under 1 eV in the volume is within the method's error, so even its sign is unsure."]}, "run_times": {"this_property": ["r²SCAN relaxation in a fixed cell, 7 runs (80 atoms, 45 k-points): from 3.1 min (6 steps) to 16 min (12 steps) on 16 vCPUs (Intel Xeon), summing to 52 min.", "r²SCAN single point with band energies, 3 runs (80 atoms, 8 k-points): from 63 s (bands at 23 k-points) to 94 s (bands at 37 k-points) on 16 vCPUs (Intel Xeon), summing to 4.1 min.", "Together these used 15 vCPU-hours."]}}